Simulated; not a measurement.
{"formula": "BaTm2O4", "space_group": "Pnma", "property": "lattice thermal conductivity", "of": {"temperature_K": 600}, "method": {"name": "the phonons' Boltzmann equation with three-phonon, four-phonon and isotope scattering, and wave-like tunnelling between branches, on forces from r²SCAN", "program": "Our DFT code, phono3py 4.13 and FourPhonon 1.3, with our own scripts for the force constants", "known_error": "In our test of r²SCAN near 300 K on 7 crystals with such strongly damped phonons, it was typically a factor of 1.4 from the measured value, and mostly too low."}, "notes": ["The crystal is taken as perfectly ordered, and any mixing of its elements on one kind of site, as in a solid solution, would usually lower the conductivity, and greatly if their masses differ widely.", "The conductivity is a mean over directions, for the perfect lattice as it is at 0 K, whether or not that survives to this temperature.", "The force constants were fitted to the forces in 50 randomly displaced supercells, with Born charges found by perturbation theory in our DFT code with r²SCAN.", "The strongest bonds set the cubic forces' share, which says little of a loosely held atom.", "The carriers' medians are weighted by the heat that each mode carries, and that of the free path needn't be the product of the other two. These medians follow whichever modes still carry the heat, so more scattering can raise them.", "The carriers' speed along a direction is only its part that way, and the figures that name no direction are of the mean.", "Branches are counted from the lowest at each wavevector.", "The phonons' mesh has 195 wavevectors, and a listed mode's share of the heat is that of all its equivalent wavevectors together. The modes nearest Γ also stand for the longer waves that the mesh misses, so their shares, and those of the lowest frequencies, depend on the mesh.", "Tunnelling between branches is in the conductivity, and is left out of the shares of the heat and of the medians.", "The 4f levels of Tm, which scatter phonons and hold heat in a real crystal, are left out.", "An element's sites are numbered in the order in which the structure lists them.", "Wavevectors q are in the reciprocal axes of the conventional cell.", "Our tests of these vibrations against measurement had no crystal with a partly filled 4f shell in the core.", "The remaining notes are on the crystal's structure and ground state.", "Tm is calculated as trivalent, with its 4f electrons held in the core, so their moment and levels are left out. Its PAW file is pslibrary's, regenerated with an added f projector that was set by agreement with VASP.", "Tm's empty 4f level may really lie below the conduction band, and narrow the gap.", "The gap in r²SCAN is usually too narrow, unless a real 4f level lies inside it."], "caution": "Some of these results are doubtful; see the notes after them.", "values": {"conductivity_W_per_m_K": 3.5, "conductivity_by_axis_W_per_m_K": {"a": 2.8, "b": 5.3, "c": 2.5}, "isotopically_pure_conductivity_W_per_m_K": 3.5, "conductivity_in_100_nm_grains_W_per_m_K": 2.8, "conductivity_by_axis_within_one_100_nm_grain_W_per_m_K": {"a": 2.1, "b": 4.3, "c": 1.9}, "frequency_below_which_heat_is_carried_in_100_nm_grains_cm-1": {"50%": 72, "90%": 147}, "percent_of_heat_by_the_lowest_three_branches_in_100_nm_grains": 37, "lattice_thermal_diffusivity_mm2_per_s": 1.3, "isochoric_heat_capacity_MJ_per_m3_K": 2.66, "heat_carriers": {"median_free_path_nm": 19, "median_speed_km_per_s": 2.5, "median_lifetime_ps": 6.8, "percent_of_heat_capacity_that_carries_half_the_heat": 0.91}, "heat_carriers_along_the_best_direction": {"median_speed_km_per_s": 2.0, "median_lifetime_ps": 3.4, "percent_of_heat_capacity_that_carries_half_the_heat": 1.5}, "heat_carriers_along_the_worst_direction": {"median_speed_km_per_s": 2.1, "median_lifetime_ps": 12, "percent_of_heat_capacity_that_carries_half_the_heat": 0.19}, "frequency_below_which_heat_is_carried_cm-1": {"50%": 58, "90%": 138}, "percent_of_heat_by_frequency_cm-1": {"0 to 40": 26, "40 to 60": 25, "60 to 80": 13, "80 to 100": 9, "100 to 120": 9, "120 to 140": 9, "140 to 160": 3, "160 to 180": 1, "over 180": 5}, "percent_of_heat_by_branch": {"1": 16, "2": 20, "3": 12, "4": 5, "5": 6, "6": 2, "7 to 84": 39}, "modes_that_carry_the_most_heat": [{"branch": 3, "at": "q = (0, 1/13, 0)", "equivalent_wavevectors": 2, "frequency_cm-1": 43, "speed_km_per_s": 5.6, "lifetime_ps": 23, "percent_of_heat": 4.3}, {"branch": 3, "at": "q = (1/5, 1/13, 0)", "equivalent_wavevectors": 4, "frequency_cm-1": 51, "speed_km_per_s": 5.0, "lifetime_ps": 12, "percent_of_heat": 3.0}, {"branch": 2, "at": "q = (1/5, 1/13, 1/3)", "equivalent_wavevectors": 8, "frequency_cm-1": 41, "speed_km_per_s": 2.9, "lifetime_ps": 16, "percent_of_heat": 2.8}, {"branch": 3, "at": "q = (1/5, 0, 0)", "equivalent_wavevectors": 2, "frequency_cm-1": 32, "speed_km_per_s": 4.9, "lifetime_ps": 23, "percent_of_heat": 2.6}, {"branch": 2, "at": "q = (1/5, 1/13, 0)", "equivalent_wavevectors": 4, "frequency_cm-1": 31, "speed_km_per_s": 3.0, "lifetime_ps": 24, "percent_of_heat": 2.2}, {"branch": 2, "at": "q = (0, 1/13, 1/3)", "equivalent_wavevectors": 4, "frequency_cm-1": 36, "speed_km_per_s": 2.8, "lifetime_ps": 22, "percent_of_heat": 2.0}, {"branch": 5, "at": "q = (0, 1/13, 1/3)", "equivalent_wavevectors": 4, "frequency_cm-1": 61, "speed_km_per_s": 4.4, "lifetime_ps": 8.6, "percent_of_heat": 2.0}, {"branch": 2, "at": "q = (0, 0, 1/3)", "equivalent_wavevectors": 2, "frequency_cm-1": 26, "speed_km_per_s": 2.8, "lifetime_ps": 31, "percent_of_heat": 1.9}], "heat_capacity_weighted_anharmonic_linewidth_percent_of_frequency": 4.6, "cubic_forces_at_classical_thermal_displacements_percent_of_harmonic": 21, "four_phonon_percent_of_heat_carrying_phonons_scattering": 8, "tunnelling_percent_of_conductivity": 15}, "structure": {"cell": {"a": 10.304, "b": 3.39, "c": 11.943}, "sites": [["Ba", "4c", 0.2466, 0.25, 0.1497], ["Tm", "4c", 0.0725, 0.25, 0.3894], ["Tm", "4c", 0.0781, 0.25, 0.892], ["O", "4c", 0.0695, 0.25, 0.5737], ["O", "4c", 0.2908, 0.25, 0.8453], ["O", "4c", 0.3866, 0.25, 0.5176], ["O", "4c", 0.4808, 0.25, 0.2828]], "relaxed_in": "r²SCAN", "starting_structure": "a calculated one from the Materials Project"}, "ground_state": {"method": "r²SCAN", "program": "our DFT code", "energy_above_hull_meV_per_atom": 0, "magnetic_order_without_4f_moments": "none"}, "notes_on_the_results": {"notes": ["The conductivity would be 8% higher without four-phonon scattering, and unchanged in the relaxation-time approximation.", "Our own correction for the longest sound waves, which phono3py's mesh samples poorly, gives 12% of the conductivity.", "The grains' walls are taken to scatter every phonon. The conductivity in grains includes 0.54 W/(m K) of tunnelling, which was calculated again with the walls' scattering added to the modes' widths. The values by axis within one grain include tunnelling.", "Tunnelling isn't calculated again for the mean values without four-phonon scattering and with one isotope of each element, but is held at 0.54 W/(m K).", "By the fitted force constants, the lowest optical mode at Γ is 52 cm⁻¹, moving the atoms mostly along b, with 60% of its kinetic energy on Tm (58% on Tm1) and 34% on Ba; and the lowest mode of the waves that double the cell, at q = (0, 0, 1/2), is 36 cm⁻¹, moving the atoms mostly along b, with 61% of its kinetic energy on Tm (35% on Tm1 and 26% on Tm2) and 30% on Ba. Under 40 cm⁻¹ the fit can be off by tens of cm⁻¹, and can hide a weak instability. A mode can be low because its atoms are heavy, so these shares needn't show which atom is held most loosely.", "At 600 K its phonons are strongly damped. Heat then also shifts their frequencies, which is left out, and can change the value by a third or more.", "A separate calculation of its harmonic spectrum, by frozen waves, found no imaginary mode at its own wavevectors.", "The remaining notes are on the crystal's structure and ground state.", "Learned potentials relaxed some other structures of this formula and put them higher, and DFT didn't calculate them, so one may still be lower."]}, "run_times": {"this_property": ["Drawing of randomly displaced supercells: 2 s on 4 vCPUs (Intel Xeon).", "Our DFT code, r²SCAN single point, 54 runs: from 10 s (140 atoms, 1 k-point) to 65 s (140 atoms, 2 k-points) on 16 vCPUs (AMD EPYC), summing to 16 min.", "Our DFT code, r²SCAN DFPT permittivity and Born charges with their ground state (28 atoms, 24 k-points, 160-point k-mesh for the field's response in a reduced basis): 8.1 min on 16 vCPUs (AMD EPYC).", "phono3py and FourPhonon, phonon Boltzmann transport with three-phonon scattering and randomly sampled four-phonon processes, after a fit of force constants to given forces (28 atoms, 195 three-phonon q-points): 7.2 min on 16 vCPUs (AMD EPYC).", "Together these used 8.3 vCPU-hours."]}}